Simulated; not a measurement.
{"formula": "CsPbPO4", "space_group": "Pnma", "property": "phonon spectrum", "method": {"name": "harmonic phonons by finite displacements in r²SCAN", "program": "The DFT code for the forces and phonopy 4.13 for the interpolation, with our own scripts for the force constants and sums", "known_error": "In our tests of r²SCAN on insulators without moments, the highest optical frequency at Γ, without any longitudinal shift, was typically 1.3% from the measured one (91 crystals) and the entropy at 298 K 1.2% (62), with nine in ten within about 6 and 4%, but one soft polar mode was 30% too low."}, "notes": ["The force constants are from frozen waves at 8 distinct wavevectors, on a superlattice that is at least 11 Å across.", "The LO–TO splitting is from Born charges and ε∞ found by perturbation theory with r²SCAN.", "The optical frequencies at Γ are without the shift of the longitudinal modes.", "The sums over the modes are given whether or not the crystal survives to each temperature, and leave out anharmonicity and thermal expansion.", "An instability between the calculated wavevectors could be missed, as could a weak one to a uniform strain.", "The Debye temperature is that of a Debye spectrum with the same mean frequency, and can lie far from the usual one, which rests on the sound waves.", "The dispersion's lines are in the reciprocal axes of the conventional cell, and run from Γ up to the wave that doubles the primitive cell. A point with * is interpolated, which is least sure for the lowest branches, and can make a real mode imaginary. At ζ = 0 the longitudinal modes have their shift for that direction.", "Wavevectors q are in the reciprocal axes of the conventional cell.", "The vibrations are calculated without spin–orbit coupling, which can shift them with such heavy atoms.", "The remaining notes are on the crystal's structure and ground state.", "The gap in r²SCAN is typically 20 to 30% too narrow, by our tests.", "With spin–orbit coupling a gap in r²SCAN is usually too narrow, so it needn't be nearer the real one than the gap without."], "values": {"has_imaginary_modes": false, "highest_frequency_cm-1": 1087, "optical_frequencies_at_gamma_cm-1": [34, 34, 34, 40, 42, 43, 43, 46, 48, 53, 55, 61, 61, 64, 68, 71, 72, 74, 78, 79, 79, 85, 88, 99, 116, 120, 122, 123, 126, 133, 144, 149, 151, 159, 159, 164, 188, 206, 213, 216, 218, 218, 224, 232, 241, 390, 392, 399, 399, 402, 408, 409, 433, 532, 532, 537, 537, 538, 539, 545, 546, 560, 570, 585, 596, 905, 908, 910, 910, 954, 955, 957, 958, 961, 964, 976, 977, 1031, 1045, 1058, 1060], "highest_longitudinal_frequency_at_gamma_cm-1": 1087, "frequencies_at_zone_boundary_cm-1": {"q = (1/2, 0, 0)": [22, 22, 26, 26, 35, 35, 46, 46, 47, 47, 49, 49, 51, 51, 60, 60, 66, 66, 69, 69, 74, 74, 76, 76, 88, 88, 105, 105, 120, 120, 130, 130, 149, 149, 155, 155, 171, 171, 175, 175, 211, 211, 219, 219, 228, 228, 238, 238, 395, 395, 398, 398, 406, 406, 422, 422, 532, 532, 537, 537, 538, 538, 555, 555, 565, 565, 595, 595, 906, 906, 910, 910, 955, 955, 958, 958, 965, 965, 991, 991, 1036, 1036, 1065, 1065], "q = (1/2, 0, 1/2)": [24, 24, 30, 30, 32, 32, 43, 43, 49, 49, 52, 52, 53, 53, 55, 55, 62, 62, 68, 68, 72, 72, 83, 83, 86, 86, 119, 119, 122, 122, 122, 122, 129, 129, 149, 149, 175, 175, 178, 178, 217, 217, 220, 220, 224, 224, 237, 237, 397, 397, 400, 400, 403, 403, 417, 417, 532, 532, 537, 537, 538, 538, 546, 546, 578, 578, 589, 589, 907, 907, 910, 910, 956, 956, 956, 956, 968, 968, 970, 970, 1043, 1043, 1075, 1075], "q = (0, 0, 1/2)": [26, 26, 26, 26, 35, 35, 38, 38, 42, 42, 44, 44, 57, 57, 58, 58, 62, 62, 71, 71, 77, 77, 81, 81, 85, 85, 110, 110, 123, 123, 128, 128, 140, 140, 150, 150, 156, 156, 198, 198, 213, 213, 219, 219, 220, 220, 237, 237, 396, 396, 397, 397, 404, 404, 420, 420, 532, 532, 537, 537, 539, 539, 546, 546, 580, 580, 587, 587, 906, 906, 911, 911, 956, 956, 956, 956, 967, 967, 969, 969, 1042, 1042, 1079, 1079], "q = (0, 1/2, 1/2)": [38, 38, 45, 45, 45, 45, 47, 47, 51, 51, 51, 51, 62, 62, 64, 64, 71, 71, 73, 73, 82, 82, 84, 84, 98, 98, 123, 123, 130, 130, 131, 131, 143, 143, 143, 143, 149, 149, 167, 167, 208, 208, 215, 215, 230, 230, 238, 238, 387, 387, 405, 405, 432, 432, 433, 433, 536, 536, 537, 537, 542, 542, 547, 547, 567, 567, 573, 573, 906, 906, 907, 907, 957, 957, 963, 963, 994, 994, 1006, 1006, 1040, 1040, 1041, 1041], "q = (1/2, 1/2, 1/2)": [41, 41, 41, 41, 44, 44, 44, 44, 56, 56, 56, 56, 61, 61, 61, 61, 67, 67, 67, 67, 86, 86, 86, 86, 108, 108, 108, 108, 129, 129, 129, 129, 144, 144, 144, 144, 158, 158, 158, 158, 213, 213, 213, 213, 233, 233, 233, 233, 396, 396, 396, 396, 434, 434, 434, 434, 537, 537, 537, 537, 544, 544, 544, 544, 570, 570, 570, 570, 907, 907, 907, 907, 958, 958, 958, 958, 1000, 1000, 1000, 1000, 1042, 1042, 1042, 1042], "q = (1/2, 1/2, 0)": [42, 42, 42, 42, 48, 48, 48, 48, 56, 56, 56, 56, 62, 62, 62, 62, 64, 64, 64, 64, 84, 84, 84, 84, 110, 110, 110, 110, 129, 129, 129, 129, 141, 141, 141, 141, 160, 160, 160, 160, 212, 212, 212, 212, 234, 234, 234, 234, 395, 395, 395, 395, 434, 434, 434, 434, 538, 538, 538, 538, 542, 542, 542, 542, 571, 571, 571, 571, 907, 907, 907, 907, 959, 959, 959, 959, 1003, 1003, 1003, 1003, 1039, 1039, 1039, 1039], "q = (0, 1/2, 0)": [42, 42, 46, 46, 47, 47, 48, 48, 51, 51, 54, 54, 57, 57, 58, 58, 71, 71, 74, 74, 82, 82, 83, 83, 103, 103, 122, 122, 126, 126, 131, 131, 141, 141, 143, 143, 149, 149, 167, 167, 208, 208, 215, 215, 235, 235, 235, 235, 389, 389, 401, 401, 432, 432, 435, 435, 535, 535, 541, 541, 541, 541, 544, 544, 568, 568, 573, 573, 906, 906, 907, 907, 957, 957, 964, 964, 997, 997, 1007, 1007, 1036, 1036, 1041, 1041]}, "dispersion_cm-1": {"(ζ, 0, 0)": {"ζ = 0": [0, 0, 0, 34, 34, 35, 40, 42, 43, 43, 48, 52, 53, 55, 61, 61, 65, 68, 71, 72, 74, 78, 79, 80, 85, 88, 99, 120, 122, 123, 126, 133, 144, 149, 151, 159, 159, 164, 184, 188, 206, 213, 216, 217, 224, 232, 240, 241, 390, 392, 399, 402, 403, 408, 409, 433, 532, 532, 537, 537, 538, 539, 546, 560, 562, 570, 593, 596, 905, 908, 910, 910, 954, 955, 957, 958, 964, 976, 977, 997, 1031, 1045, 1060, 1066], "ζ = 1/4*": [12, 14, 26, 29, 35, 36, 37, 42, 44, 45, 50, 52, 53, 53, 59, 65, 67, 68, 69, 71, 71, 76, 77, 81, 84, 89, 101, 115, 120, 121, 128, 132, 148, 149, 150, 161, 162, 165, 181, 184, 207, 215, 217, 217, 222, 234, 237, 240, 392, 393, 397, 404, 406, 408, 410, 430, 532, 532, 537, 537, 538, 538, 549, 560, 561, 568, 593, 596, 905, 907, 910, 910, 954, 955, 958, 958, 964, 970, 984, 996, 1032, 1042, 1062, 1066], "ζ = 1/2": [22, 22, 26, 26, 35, 35, 46, 46, 47, 47, 49, 49, 51, 51, 60, 60, 66, 66, 69, 69, 74, 74, 76, 76, 88, 88, 105, 105, 120, 120, 130, 130, 149, 149, 155, 155, 171, 171, 175, 175, 211, 211, 219, 219, 228, 228, 238, 238, 395, 395, 398, 398, 406, 406, 422, 422, 532, 532, 537, 537, 538, 538, 555, 555, 565, 565, 595, 595, 906, 906, 910, 910, 955, 955, 958, 958, 965, 965, 991, 991, 1036, 1036, 1065, 1065]}, "(0, ζ, 0)": {"ζ = 0": [0, 0, 0, 34, 34, 35, 40, 42, 43, 46, 48, 53, 55, 59, 61, 61, 65, 71, 72, 74, 78, 79, 79, 85, 88, 93, 99, 116, 120, 122, 126, 130, 133, 144, 149, 151, 159, 159, 164, 188, 206, 213, 217, 218, 224, 232, 241, 262, 390, 399, 399, 402, 407, 408, 409, 433, 532, 537, 537, 538, 539, 545, 546, 546, 560, 570, 585, 596, 905, 908, 910, 910, 954, 955, 957, 961, 964, 976, 977, 1031, 1038, 1045, 1058, 1060], "ζ = 1/4*": [22, 23, 40, 41, 42, 44, 46, 47, 48, 49, 52, 53, 55, 59, 61, 64, 65, 72, 73, 76, 81, 82, 83, 84, 98, 99, 106, 111, 119, 125, 134, 135, 137, 137, 144, 146, 151, 161, 163, 179, 205, 209, 214, 218, 232, 232, 234, 254, 389, 393, 400, 403, 418, 420, 423, 435, 532, 538, 538, 539, 540, 542, 546, 547, 563, 568, 577, 589, 905, 907, 908, 909, 952, 959, 962, 969, 977, 981, 991, 1024, 1038, 1039, 1050, 1051], "ζ = 1/2": [42, 42, 46, 46, 47, 47, 48, 48, 51, 51, 54, 54, 57, 57, 58, 58, 71, 71, 74, 74, 82, 82, 83, 83, 103, 103, 122, 122, 126, 126, 131, 131, 141, 141, 143, 143, 149, 149, 167, 167, 208, 208, 215, 215, 235, 235, 235, 235, 389, 389, 401, 401, 432, 432, 435, 435, 535, 535, 541, 541, 541, 541, 544, 544, 568, 568, 573, 573, 906, 906, 907, 907, 957, 957, 964, 964, 997, 997, 1007, 1007, 1036, 1036, 1041, 1041]}, "(0, 0, ζ)": {"ζ = 0": [0, 0, 0, 34, 34, 35, 40, 42, 43, 43, 46, 48, 53, 55, 61, 61, 65, 68, 71, 72, 77, 78, 79, 79, 85, 88, 99, 116, 120, 123, 126, 133, 137, 144, 149, 151, 159, 164, 188, 194, 213, 216, 217, 218, 222, 224, 232, 241, 390, 392, 399, 399, 402, 408, 409, 433, 532, 532, 537, 537, 538, 539, 545, 552, 570, 578, 585, 596, 905, 908, 910, 911, 954, 955, 957, 958, 961, 964, 976, 979, 1031, 1058, 1060, 1087], "ζ = 1/4*": [14, 15, 19, 33, 34, 35, 35, 43, 43, 44, 45, 47, 54, 57, 59, 62, 63, 67, 69, 73, 74, 77, 81, 82, 86, 86, 102, 115, 121, 125, 125, 131, 137, 145, 149, 150, 156, 161, 192, 196, 212, 216, 218, 218, 220, 223, 234, 240, 392, 394, 399, 400, 401, 407, 412, 429, 532, 532, 537, 537, 538, 539, 545, 549, 575, 580, 584, 594, 905, 907, 910, 911, 955, 955, 957, 958, 962, 966, 974, 975, 1034, 1050, 1069, 1085], "ζ = 1/2": [26, 26, 26, 26, 35, 35, 38, 38, 42, 42, 44, 44, 57, 57, 58, 58, 62, 62, 71, 71, 77, 77, 81, 81, 85, 85, 110, 110, 123, 123, 128, 128, 140, 140, 150, 150, 156, 156, 198, 198, 213, 213, 219, 219, 220, 220, 237, 237, 396, 396, 397, 397, 404, 404, 420, 420, 532, 532, 537, 537, 539, 539, 546, 546, 580, 580, 587, 587, 906, 906, 911, 911, 956, 956, 956, 956, 967, 967, 969, 969, 1042, 1042, 1079, 1079]}}, "density_of_states": {"bin_width_cm-1": 100, "percent_of_modes": [30, 17, 10, 3, 6, 14, 0, 0, 0, 13, 6]}, "mean_frequency_cm-1": 367, "mean_frequency_by_element_cm-1": {"Cs": 65, "Pb": 76, "P": 613, "O": 453}, "debye_temperature_of_the_mean_frequency_K": 703, "widest_gap_cm-1": 309, "branch_groups": [{"branches": 40, "range_cm-1": [0, 198], "kinetic_energy_percent": {"O": 35, "Cs": 30, "Pb": 28}}, {"branches": 8, "range_cm-1": [205, 262], "kinetic_energy_percent": {"O": 79, "P": 12}}, {"branches": 8, "range_cm-1": [387, 437], "kinetic_energy_percent": {"O": 97}}, {"branches": 12, "range_cm-1": [531, 596], "kinetic_energy_percent": {"O": 78, "P": 21}}, {"branches": 4, "range_cm-1": [905, 911], "kinetic_energy_percent": {"O": 99}}, {"branches": 12, "range_cm-1": [952, 1087], "kinetic_energy_percent": {"O": 56, "P": 44}}], "zero_point_energy_meV_per_atom": 68.2, "vibrational_free_energy_meV_per_atom": {"50 K": 67, "100 K": 63, "200 K": 45, "298 K": 19, "600 K": -94, "1000 K": -299}, "vibrational_entropy_J_per_K_mol_atoms": {"50 K": 5.5, "100 K": 12.1, "200 K": 21.6, "298 K": 28.5, "600 K": 42.9, "1000 K": 54.8}, "isochoric_heat_capacity_J_per_K_mol_atoms": {"50 K": 7.5, "100 K": 11.6, "200 K": 15.9, "298 K": 18.6, "600 K": 22.5, "1000 K": 23.9}, "isochoric_specific_heat_at_298_K_J_per_g_K": 0.299, "mean_on_site_force_constant_N_per_m": {"Cs": 38, "Pb": 116, "P": 943, "O": 288}, "rms_displacement_along_one_axis_at_298_K_Å": {"Cs": 0.145, "Pb": 0.131, "P": 0.117, "O": 0.152}, "rms_displacement_along_one_axis_at_0_K_Å": {"Cs": 0.047, "Pb": 0.039, "P": 0.047, "O": 0.069}, "rms_displacement_by_axis_at_298_K_Å": {"Cs": {"a": 0.151, "b": 0.132, "c": 0.151}, "Pb": {"a": 0.114, "b": 0.141, "c": 0.136}, "P": {"a": 0.113, "b": 0.1, "c": 0.134}, "O": {"a": 0.144, "b": 0.144, "c": 0.166}}}, "structure": {"cell": {"a": 9.956, "b": 5.672, "c": 9.092}, "sites": [["Cs", "4c", 0.0235, 0.25, 0.1492], ["Pb", "4c", 0.1582, 0.25, 0.593], ["P", "4c", 0.3336, 0.25, 0.9129], ["O", "4c", 0.3981, 0.25, 0.7599], ["O", "4c", 0.4432, 0.25, 0.0351], ["O", "8d", 0.2448, 0.0267, 0.9336]], "relaxed_in": "r²SCAN", "starting_structure": "a calculated one from the Materials Project"}, "ground_state": {"method": "r²SCAN", "program": "dft", "energy_above_hull_meV_per_atom": 0, "magnetic_order": "none"}, "notes_on_the_results": {"notes": ["The zone's boundary is listed only where a wave doubles the cell. The softest mode there has 64% of its kinetic energy on Pb and 23% on Cs, and moves the atoms mostly along b. Pb moves furthest."]}, "run_times": {"this_property": ["r²SCAN single point (28 atoms, 32 k-points): 31 s on 4 vCPUs (AMD EPYC).", "r²SCAN single point, 109 runs: from 10 s (28 atoms, 32 k-points) to 30 s (56 atoms, 16 k-points) on 16 vCPUs (AMD EPYC), summing to 40 min.", "r²SCAN DFPT permittivity and Born charges with their ground state (28 atoms, 24 k-points, further k-points of its own for the field's response): 25 s on 16 vCPUs (AMD EPYC).", "phonopy, phonon spectrum and thermal properties from given force constants (28 atoms): 10 s on 4 vCPUs (Intel Xeon).", "phonopy, phonon density of states from given force constants (28 atoms): 3 s on 4 vCPUs (Intel Xeon).", "phonopy, phonon dispersion from given force constants (28 atoms): 2 s on 4 vCPUs (Intel Xeon).", "Together these used 11 vCPU-hours."]}}